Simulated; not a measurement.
{"subject": "Diffusion of As along the coincidence interface of Cu(111) with β-Si3N4(0001)", "series": ["Solutes and the host's own atoms diffusing along the coincidence interface of Cu(111) with β-Si3N4(0001), in which the moving element changes", "Diffusion of As along interfaces of Cu (fcc), in which the liner or cap changes"], "method": "Plane-wave PAW r²SCAN, at a cutoff of 510 eV, with no spin–orbit coupling, zero-point energy, tunnelling or entropy. The periodic cell has 116 sites and one defect, 7.6 Å from its images. Its size is fixed, as are the atoms at its second interface, 14.0 Å away through the Cu and 11.9 Å on the other side. The perfect crystal's cell has 108 sites, and meshes that are about as dense. A learned potential proposed the defect's forms and the hops between them, some of several atoms at once, from 4.5 Å into the Cu, where heights are negative, to 1.0 Å beyond the interface. The guest wasn't tried on the sites of the Si3N4 or inside that, where it may lie lower. An optimiser of ours then relaxed on r²SCAN's forces the forms that might be lowest, and the forms and saddles of the lowest routes, aiming at 0.03 eV/Å, on 6 k-points and with a Gaussian smearing of 0.25 eV. Those runs had no spin. It passed by those of the host's hops that the potential, corrected by the case's DFT results, put about 0.3 eV or more under their route's top. Hops in which atoms pass from site to site in a ring round the cell were left out. Each relaxed hop was traced from end to end, in steps that move no atom by more than about 1 Å, so a short one may have no points but its ends and its top. No frequencies were calculated. Each energy is a single point on 42 k-points, with a search for lower electronic states, extrapolated from a smearing of 0.15 eV. There the program solves a few k-points and interpolates to the rest, and the search's trials take a coarser mesh. The other methods are such single points on r²SCAN's deciding structures, on 42 k-points, scaled to their own volume of Cu: PBEsol (480 eV, lengths × 0.9964) and RPBE (480 eV, lengths × 1.0269). Lengths, charges and moments are r²SCAN's. A route is a chain of hops that carries As on without end, at least partly along the named direction, and its migration barrier is its highest point over that defect's lowest form. A guest and its vacancy or extra atom travel together, within about half the cell's width, so routes on which they part are left out. Each activation energy counts from the lowest state in its own cell, so where the interface binds the mover it can have a higher one than the crystal and still carry more. An activation energy adds the cost of forming that defect from the lowest state of As in the same cell, with the host's atoms taken from or given to the perfect crystal.", "known_errors": "In random cases without a gap, a second search, twice as hard and on another potential, changed the easiest direction's value by 0.03 eV on average (2% of the mean value), and by over 0.1 eV in 4 of 32, and the other direction's by 0.02 eV on average (1% of the mean value), and by over 0.1 eV in 3 of 32. In tests, mostly of metals' grain boundaries, a new search in a cell of about twice the area changed the easiest direction's value by 0.15 eV on average (8% of the mean value), and by over 0.1 eV in 7 of 12, and the other direction's by 0.13 eV on average (6% of the mean value), and by over 0.1 eV in 3 of 11. One ordered boundary or interface at 0 K isn't a real one, which is more disordered and has many routes.", "lab_check": "This sort missed its lab check, of activation energies along wires' interfaces. Differences between liners or caps were off by 0.39 eV, or 128% of their measured size. Real liners and caps are often amorphous, and ours are crystals.", "clean_interface": {"method": "r²SCAN", "surface_cells_of_wire_and_partner": [9, 1], "angle_between_their_shortest_lattice_vectors_deg": 0.0, "wire_strain_percent": 0, "partner_principal_strains_percent": [-0.3, -0.3], "wire_thickness_A": 14.0, "partner_thickness_A": 11.8, "wire_atoms_in_a_full_layer": 9, "wire_atoms_added_at_the_interface": -3, "wires_outer_layers": [{"atoms": 6, "spacing_from_the_partners_first_layer_A": 1.36}], "pairs_across_the_interface": {"Cu-N": {"shortest_A": 2.0, "within_2.44_A": {"pairs_per_nm2": 12.0, "mean_A": 2.01}}, "Cu-Si": {"shortest_A": 2.43, "within_2.92_A": {"pairs_per_nm2": 12.0, "mean_A": 2.51}}}, "work_of_parting_one_layer_within_the_wire_J_m2": 2.68, "found_by": "learned potentials' searches over translations and the number of the wire's atoms, with the lowest forms relaxed in r²SCAN. The orientation and termination were chosen, and the interface was kept sharp."}, "doubts": ["Some of these results are doubtful; see the notes after them."], "in_the_perfect_crystal": [{"defect": "As on a site", "searched": {"PET-MAD": {"starts": 5, "forms": 1}, "r²SCAN": {"forms": 1}}, "forms": [{"form": "A", "As": {"neighbours_A": {"Cu": [2.56, 2.57, 2.57, 2.57, 2.57, 2.57, 2.57, 2.57, 2.57, 2.57, 2.57, 2.57]}, "next_atom_beyond_those_A": 3.6, "Voronoi_volume_A3": 12.0, "from_the_nearest_Cu_site_A": 0.0, "Bader_charge_e": -0.37}, "over_the_lowest_form_eV": {"r²SCAN": 0.0}}], "lowest_form_over_the_lowest_state_of_As_here_eV": {"r²SCAN": 0.0, "PBEsol": 0.0, "RPBE": 0.0}}, {"defect": "As in place of Cu, with one Cu vacancy", "searched": {"PET-MAD": {"starts": 20, "forms": 5, "paths": 10}, "r²SCAN": {"forms": 1, "paths": 2, "further_tops_looked_at": 1}}, "forms": [{"form": "A", "As": {"neighbours_A": {"Cu": [2.51, 2.51, 2.51, 2.51, 2.56, 2.56, 2.6, 2.6, 2.6, 2.6, 2.61]}, "next_atom_beyond_those_A": 3.53, "Voronoi_volume_A3": 12.9, "from_the_nearest_Cu_site_A": 0.09, "Bader_charge_e": -0.37}, "emptiest_Cu_site_before_it_was_emptied": {"neighbours_A": {"Cu": [2.53, 2.53, 2.53, 2.53, 2.53, 2.53, 2.53, 2.53, 2.53, 2.53, 2.53, 2.53]}, "next_atom_beyond_those_A": 3.58, "Voronoi_volume_A3": 11.4}, "nearest_atom_to_that_site_now_A": 2.44, "As_to_that_A": 2.44, "over_the_lowest_form_eV": {"r²SCAN": 0.0}}], "lowest_form_over_the_lowest_state_of_As_here_eV": {"r²SCAN": 0.84, "PBEsol": 0.96, "RPBE": 0.75}, "main_hops": [{"hop": 1, "between_forms": ["A", "A"], "atoms_that_move_A": [["As", 2.36]], "As_at_the_top": {"neighbours_A": {"Cu": [2.33, 2.33, 2.34, 2.34, 2.77, 2.77, 2.77, 2.78]}, "next_atom_beyond_those_A": 3.34, "Voronoi_volume_A3": 14.7, "Bader_charge_e": -0.25}, "top_over_its_two_ends_eV": {"r²SCAN": [0.58, 0.58]}, "top_over_the_lowest_form_eV": {"r²SCAN": 0.58}}, {"hop": 2, "between_forms": ["A", "A"], "atoms_that_move_A": [["Cu", 2.52]], "Cu_at_the_top": {"neighbours_A": {"Cu": [2.32, 2.35, 2.36, 2.69, 2.7, 2.79, 2.79], "As": [2.33]}, "next_atom_beyond_those_A": 3.29, "Voronoi_volume_A3": 14.6, "Bader_charge_e": 0.12}, "top_over_its_two_ends_eV": {"r²SCAN": [0.8, 0.8]}, "top_over_the_lowest_form_eV": {"r²SCAN": 0.8}}], "lowest_route_in_any_direction": {"hops_in_a_repeat": 4, "repeat_A": 2.53, "highest_hop": 2, "migration_barrier_eV": {"r²SCAN": 0.8, "PBEsol": 0.82, "RPBE": 0.68}}}, {"defect": "As as an interstitial, or on a site beside an interstitial Cu atom", "not_calculated": "The learned potential put this defect's forms, and any routes that it found, over 1 eV above another's."}], "at_the_interface": [{"defect": "As on a site", "searched": {"PET-MAD": {"starts": 21, "forms": 5}, "r²SCAN": {"forms": 1}}, "forms": [{"form": "A", "As": {"height_A": -2.77, "neighbours_A": {"Cu": [2.49, 2.51, 2.52, 2.52, 2.52, 2.54, 2.55, 2.56, 2.61, 2.62]}, "next_atom_beyond_those_A": 3.54, "Voronoi_volume_A3": 13.4, "from_the_nearest_Cu_site_A": 0.08, "Bader_charge_e": -0.38}, "over_the_lowest_form_eV": {"r²SCAN": 0.0}}], "lowest_form_over_the_lowest_state_of_As_here_eV": {"r²SCAN": 0.0, "PBEsol": 0.0, "RPBE": 0.0}}, {"defect": "As in place of Cu, with one Cu vacancy", "searched": {"PET-MAD": {"starts": 102, "forms": 73, "paths": 195}, "r²SCAN": {"forms": 13, "paths": 7, "further_tops_looked_at": 4}}, "forms": [{"form": "A", "As": {"height_A": -2.72, "neighbours_A": {"Cu": [2.52, 2.53, 2.53, 2.54, 2.54, 2.54, 2.55, 2.57, 2.57]}, "next_atom_beyond_those_A": 3.48, "Voronoi_volume_A3": 15.2, "from_the_nearest_Cu_site_A": 0.07, "Bader_charge_e": -0.35}, "emptiest_Cu_site_before_it_was_emptied": {"height_A": -0.68, "neighbours_A": {"N": [2.01]}, "next_atom_beyond_those_A": 2.46, "Voronoi_volume_A3": 12.8}, "nearest_atom_to_that_site_now_A": 2.09, "As_to_that_A": 2.45, "over_the_lowest_form_eV": {"r²SCAN": 0.0}}, {"form": "B", "As": {"height_A": -2.78, "neighbours_A": {"Cu": [2.46, 2.46, 2.47, 2.5, 2.53, 2.58, 2.6, 2.64, 2.66]}, "next_atom_beyond_those_A": 3.45, "Voronoi_volume_A3": 14.9, "from_the_nearest_Cu_site_A": 0.15, "Bader_charge_e": -0.36}, "emptiest_Cu_site_before_it_was_emptied": {"height_A": -2.75, "neighbours_A": {"Cu": [2.49, 2.49, 2.51, 2.51, 2.51, 2.51, 2.51, 2.51, 2.52, 2.56]}, "next_atom_beyond_those_A": 3.47, "Voronoi_volume_A3": 13.0}, "nearest_atom_to_that_site_now_A": 2.37, "As_to_that_A": 2.37, "over_the_lowest_form_eV": {"r²SCAN": 0.04}}, {"form": "C", "As": {"height_A": -2.67, "neighbours_A": {"Cu": [2.49, 2.51, 2.51, 2.52, 2.57, 2.59, 2.59, 2.59, 2.6, 2.6, 2.62]}, "next_atom_beyond_those_A": 3.6, "Voronoi_volume_A3": 12.9, "from_the_nearest_Cu_site_A": 0.06, "Bader_charge_e": -0.43}, "emptiest_Cu_site_before_it_was_emptied": {"height_A": -0.68, "neighbours_A": {"N": [2.01]}, "next_atom_beyond_those_A": 2.46, "Voronoi_volume_A3": 12.8}, "nearest_atom_to_that_site_now_A": 2.1, "As_to_that_A": 2.48, "over_the_lowest_form_eV": {"r²SCAN": 0.32}}, {"form": "D", "As": {"height_A": -2.76, "neighbours_A": {"Cu": [2.45, 2.46, 2.5, 2.52, 2.54, 2.54, 2.57, 2.57, 2.57]}, "next_atom_beyond_those_A": 3.47, "Voronoi_volume_A3": 14.1, "from_the_nearest_Cu_site_A": 0.03, "Bader_charge_e": -0.37}, "emptiest_Cu_site_before_it_was_emptied": {"height_A": -2.71, "neighbours_A": {"Cu": [2.5, 2.5, 2.51, 2.51, 2.52, 2.53, 2.53, 2.54, 2.54, 2.55, 2.55, 2.56]}, "next_atom_beyond_those_A": 3.55, "Voronoi_volume_A3": 11.4}, "nearest_atom_to_that_site_now_A": 2.43, "As_to_that_A": 2.49, "over_the_lowest_form_eV": {"r²SCAN": 0.37}}, {"form": "E", "As": {"height_A": -2.64, "neighbours_A": {"Cu": [2.46, 2.49, 2.52, 2.54, 2.54, 2.56, 2.6, 2.6, 2.62, 2.62, 2.63]}, "next_atom_beyond_those_A": 3.6, "Voronoi_volume_A3": 12.9, "from_the_nearest_Cu_site_A": 0.1, "Bader_charge_e": -0.4}, "emptiest_Cu_site_before_it_was_emptied": {"height_A": -0.68, "neighbours_A": {"N": [2.01]}, "next_atom_beyond_those_A": 2.46, "Voronoi_volume_A3": 12.8}, "nearest_atom_to_that_site_now_A": 2.1, "As_to_that_A": 2.44, "over_the_lowest_form_eV": {"r²SCAN": 0.38}}, {"form": "F", "As": {"height_A": -2.67, "neighbours_A": {"Cu": [2.43, 2.48, 2.51, 2.54, 2.55, 2.55, 2.59, 2.6, 2.61, 2.69, 2.7]}, "next_atom_beyond_those_A": 3.5, "Voronoi_volume_A3": 12.8, "from_the_nearest_Cu_site_A": 0.12, "Bader_charge_e": -0.41}, "emptiest_Cu_site_before_it_was_emptied": {"height_A": -2.75, "neighbours_A": {"Cu": [2.49, 2.49, 2.51, 2.51, 2.51, 2.51, 2.51, 2.51, 2.52, 2.56]}, "next_atom_beyond_those_A": 3.47, "Voronoi_volume_A3": 13.0}, "nearest_atom_to_that_site_now_A": 2.42, "As_to_that_A": 2.42, "over_the_lowest_form_eV": {"r²SCAN": 0.43}}], "lowest_form_over_the_lowest_state_of_As_here_eV": {"r²SCAN": 0.56, "PBEsol": 0.67, "RPBE": 0.45}, "main_hops": [{"hop": 1, "between_forms": ["D", "F"], "atoms_that_move_A": [["As", 2.39]], "As_at_the_top": {"height_A": -2.8, "neighbours_A": {"Cu": [2.31, 2.32, 2.32, 2.37, 2.67, 2.69, 2.73]}, "next_atom_beyond_those_A": 3.24, "Voronoi_volume_A3": 15.1, "Bader_charge_e": -0.27}, "top_over_its_two_ends_eV": {"r²SCAN": [0.66, 0.6]}, "top_over_the_lowest_form_eV": {"r²SCAN": 1.03}}, {"hop": 2, "between_forms": ["E", "C"], "atoms_that_move_A": [["Cu", 2.76]], "Cu_at_the_top": {"height_A": -0.37, "neighbours_A": {"N": [2.25, 2.47, 2.63], "Cu": [2.44, 2.46, 2.92], "As": [2.45], "Si": [2.8]}, "next_atom_beyond_those_A": 2.98, "Voronoi_volume_A3": 14.8, "Bader_charge_e": 0.49}, "top_over_its_two_ends_eV": {"r²SCAN": [0.74, 0.81]}, "top_over_the_lowest_form_eV": {"r²SCAN": 1.12}}], "lowest_route_along_[-101]": {"hops_in_a_repeat": 16, "repeat_A": {"[-101]": 3.79, "[1-21]": 6.57}, "highest_hop": 2, "migration_barrier_eV": {"r²SCAN": 1.12, "PBEsol": 1.14, "RPBE": 1.04}}, "lowest_route_along_[1-21]": {"hops_in_a_repeat": 16, "repeat_A": {"[-101]": 3.79, "[1-21]": 6.57}, "highest_hop": 2, "migration_barrier_eV": {"r²SCAN": 1.12, "PBEsol": 1.14, "RPBE": 1.04}}}, {"defect": "As as an interstitial, or on a site beside an interstitial Cu atom", "searched": {"PET-MAD": {"starts": 179, "forms": 29, "paths": 160}, "r²SCAN": {"forms": 8, "paths": 4}}, "forms": [{"form": "A", "As": {"height_A": -2.76, "neighbours_A": {"Cu": [2.5, 2.53, 2.55, 2.55, 2.55, 2.56, 2.57, 2.62, 2.62, 2.65, 2.75]}, "next_atom_beyond_those_A": 3.54, "Voronoi_volume_A3": 13.3, "from_the_nearest_Cu_site_A": 0.06, "Bader_charge_e": -0.38}, "Cu_atom_farthest_off_a_site": {"height_A": -1.2, "neighbours_A": {"N": [2.04], "Si": [2.23], "Cu": [2.26, 2.34, 2.5, 2.51, 2.66]}, "next_atom_beyond_those_A": 2.75, "Voronoi_volume_A3": 12.1, "from_the_nearest_Cu_site_A": 1.87}, "As_to_that_A": 2.75, "host_atoms_well_off_their_sites": 1, "over_the_lowest_form_eV": {"r²SCAN": 0.0}}, {"form": "B", "As": {"height_A": -2.96, "neighbours_A": {"Cu": [2.3, 2.41, 2.41, 2.44, 2.51, 2.52, 2.55, 2.57, 2.6, 2.66, 2.83]}, "next_atom_beyond_those_A": 3.45, "Voronoi_volume_A3": 11.8, "from_the_nearest_Cu_site_A": 0.22, "Bader_charge_e": -0.39}, "Cu_atom_farthest_off_a_site": {"height_A": -1.22, "neighbours_A": {"N": [2.03], "Si": [2.26], "Cu": [2.27, 2.48, 2.56], "As": [2.3]}, "next_atom_beyond_those_A": 2.72, "Voronoi_volume_A3": 12.3, "from_the_nearest_Cu_site_A": 1.85}, "As_to_that_A": 2.3, "host_atoms_well_off_their_sites": 1, "over_the_lowest_form_eV": {"r²SCAN": 0.07}}, {"form": "C", "As": {"height_A": -0.85, "neighbours_A": {"N": [2.14], "Cu": [2.46, 2.52, 2.52, 2.54, 2.56, 2.57, 2.62, 2.76]}, "next_atom_beyond_those_A": 3.12, "Voronoi_volume_A3": 13.2, "from_the_nearest_Cu_site_A": 0.33, "Bader_charge_e": 0.03}, "Cu_atom_farthest_off_a_site": {"height_A": -1.2, "neighbours_A": {"N": [2.04], "Cu": [2.26, 2.32, 2.55, 2.66], "Si": [2.26], "As": [2.52]}, "next_atom_beyond_those_A": 2.74, "Voronoi_volume_A3": 12.2, "from_the_nearest_Cu_site_A": 1.84}, "As_to_that_A": 2.52, "host_atoms_well_off_their_sites": 1, "over_the_lowest_form_eV": {"r²SCAN": 0.63}}], "lowest_form_over_the_lowest_state_of_As_here_eV": {"r²SCAN": 0.78, "PBEsol": 0.77, "RPBE": 0.51}, "main_hops": [{"hop": 1, "between_forms": ["C", "C"], "atoms_that_move_A": [["As", 2.43], ["Cu", 2.24], ["Cu", 2.14]], "As_at_the_top": {"height_A": -1.11, "neighbours_A": {"Cu": [2.28, 2.3, 2.3, 2.34, 2.38, 2.38]}, "next_atom_beyond_those_A": 2.72, "Voronoi_volume_A3": 12.4, "Bader_charge_e": -0.16}, "top_over_its_two_ends_eV": {"r²SCAN": [0.94, 0.94]}, "top_over_the_lowest_form_eV": {"r²SCAN": 1.58}}], "lowest_route_along_[-101]": {"hops_in_a_repeat": 6, "repeat_A": {"[-101]": 3.79, "[1-21]": 6.57}, "highest_hop": 1, "migration_barrier_eV": {"r²SCAN": 1.58, "PBEsol": 1.62, "RPBE": 1.2}}, "lowest_route_along_[1-21]": {"hops_in_a_repeat": 6, "repeat_A": {"[-101]": 3.79, "[1-21]": 6.57}, "highest_hop": 1, "migration_barrier_eV": {"r²SCAN": 1.58, "PBEsol": 1.62, "RPBE": 1.2}}}], "result": {"in the perfect crystal": {"carried_in_r²SCAN_by": "As in place of Cu, with one Cu vacancy", "activation_energy_eV": {"r²SCAN": 1.64, "PBEsol": 1.78, "RPBE": 1.43}}, "along [-101]": {"carried_in_r²SCAN_by": "As in place of Cu, with one Cu vacancy", "activation_energy_eV": {"r²SCAN": 1.69, "PBEsol": 1.81, "RPBE": 1.5}}, "along [1-21]": {"carried_in_r²SCAN_by": "As in place of Cu, with one Cu vacancy", "activation_energy_eV": {"r²SCAN": 1.69, "PBEsol": 1.81, "RPBE": 1.5}}, "segregation_energy_eV_negative_if_bound": {"r²SCAN": -0.56, "PBEsol": -0.51, "RPBE": -0.46}, "easiest_top_over_the_lowest_state_in_the_perfect_crystal_eV": {"r²SCAN": 1.13, "PBEsol": 1.3, "RPBE": 1.04}, "easiest_direction_less_the_perfect_crystal_eV": {"r²SCAN": 0.05, "PBEsol": 0.03, "RPBE": 0.07}, "agreement": "In RPBE the activation energy is higher along the interface. In r²SCAN and PBEsol the difference is within 0.05 eV of zero. They span 0.04 eV, or 57% of the largest.", "with_the_segregation_energy_counted": {"about": "That difference plus the segregation energy is the change in the activation energy of the flux of As, while it's dilute and in equilibrium with the perfect crystal. A strongly bound one soon fills its sites, and then gains less.", "easiest_direction_less_the_perfect_crystal_eV": {"r²SCAN": -0.51, "PBEsol": -0.48, "RPBE": -0.39}, "agreement": "The methods agree on the sign. In r²SCAN, PBEsol and RPBE that flux has a lower activation energy along the interface. They span 0.12 eV, or 24% of the largest."}, "log10_rates": {"about": "The common logarithm of (kT/h) exp(−E/kT), per second, with that activation energy as E. The prefactor is assumed, and entropies and correlation are left out, so it may be off by a few powers of ten.", "at_100_C": {"easiest direction": {"r²SCAN": -9.9, "PBEsol": -11.6, "RPBE": -7.4, "spread": 4.2}, "perfect crystal": {"r²SCAN": -9.3, "PBEsol": -11.2, "RPBE": -6.4, "spread": 4.8}}, "at_400_C": {"easiest direction": {"r²SCAN": 0.5, "PBEsol": -0.4, "RPBE": 1.9, "spread": 2.3}, "perfect crystal": {"r²SCAN": 0.9, "PBEsol": -0.2, "RPBE": 2.4, "spread": 2.6}}}}, "structures": {"of": "As in place of Cu, with one Cu vacancy, at the interface, relaxed in r²SCAN", "cell_A": [[7.5849, 0.0, 0.0], [-3.7924, 6.5687, 0.0], [0.0, 0.0, 25.8632]], "interface_at_z_A": 12.93, "symbols": "Si Si Si N N N N Si Si Si N N N N Cu Cu Cu Cu Cu Cu Cu Cu Cu Si Si Si N N N N Si Si Si N N N N Si Si Si N N N N Si Si Si N N N N Si Si Si N N N N Si Si Si N N N N Cu Cu Cu Cu Cu Cu Cu Cu Cu Cu Cu Cu Cu Cu Cu Cu Cu Cu Cu Cu Cu Cu Cu Cu Cu Cu Cu Cu Cu Cu Cu Cu Cu Cu Cu Cu Cu Cu Cu Cu Cu Cu Cu Cu Cu Cu Cu Cu Cu As", "lowest_form_A": [[0.22, 2.67, 22.4], [1.38, 5.42, 22.4], [-1.58, 5.06, 22.4], [0.01, 4.39, 22.44], [6.22, 1.98, 22.35], [2.78, 4.4, 22.35], [2.4, 0.21, 22.35], [3.6, 3.95, 23.8], [2.38, 1.15, 23.8], [5.42, 1.49, 23.8], [3.8, 2.2, 23.8], [-2.41, 4.61, 23.84], [1.02, 2.18, 23.84], [1.41, 6.37, 23.84], [2.53, 3.04, 25.83], [1.3, 5.21, 25.47], [3.7, 0.68, 25.83], [5.16, 2.87, 25.83], [3.75, 5.14, 25.85], [6.37, 0.77, 25.85], [0.07, 2.86, 25.47], [-1.35, 5.09, 25.47], [1.28, 0.68, 25.85], [0.21, 2.61, 13.61], [1.39, 5.46, 13.63], [-1.61, 5.01, 13.62], [0.03, 4.36, 13.45], [6.16, 2.06, 13.68], [2.77, 4.48, 13.67], [2.44, 0.16, 13.63], [3.58, 3.94, 15.06], [2.41, 1.15, 15.06], [5.34, 1.53, 15.1], [3.76, 2.22, 15.01], [-2.4, 4.59, 15.12], [1.0, 2.16, 15.1], [1.35, 6.38, 15.13], [0.19, 2.66, 16.55], [1.38, 5.42, 16.56], [-1.58, 5.07, 16.56], [0.0, 4.38, 16.52], [6.19, 1.97, 16.56], [2.79, 4.41, 16.55], [2.38, 0.23, 16.54], [3.6, 3.92, 18.0], [2.4, 1.17, 18.0], [5.37, 1.51, 18.01], [3.79, 2.2, 18.0], [-2.41, 4.62, 18.01], [1.0, 2.18, 18.01], [1.4, 6.36, 18.02], [0.2, 2.67, 19.47], [1.39, 5.42, 19.47], [-1.58, 5.07, 19.47], [0.0, 4.38, 19.47], [6.21, 1.96, 19.46], [2.79, 4.4, 19.46], [2.39, 0.22, 19.46], [3.6, 3.91, 20.91], [2.41, 1.17, 20.91], [5.38, 1.51, 20.91], [3.8, 2.2, 20.93], [-2.4, 4.62, 20.93], [1.01, 2.18, 20.92], [1.41, 6.36, 20.93], [3.8, 2.2, 1.98], [2.5, 4.42, 1.97], [1.27, 6.57, 1.95], [-1.21, 2.22, 1.97], [-2.5, 4.39, 1.95], [0.01, 0.01, 2.01], [1.27, 2.21, 1.95], [0.01, 4.39, 1.67], [-1.26, 6.53, 1.96], [5.08, 1.48, 4.02], [3.8, 3.68, 4.01], [2.53, 5.86, 4.03], [0.02, 1.48, 4.03], [-1.24, 3.68, 3.98], [-2.51, 5.85, 4.04], [2.53, 1.47, 4.01], [1.26, 3.67, 3.97], [0.01, 5.84, 3.98], [0.01, 2.95, 6.07], [-1.25, 5.13, 6.07], [1.27, 0.76, 6.1], [2.53, 2.94, 6.06], [1.27, 5.13, 6.06], [3.8, 0.75, 6.06], [5.07, 2.95, 6.06], [3.8, 5.14, 6.08], [6.34, 0.75, 6.08], [1.28, 2.22, 8.14], [0.0, 4.41, 8.12], [2.53, 0.03, 8.14], [3.82, 2.21, 8.11], [2.56, 4.42, 8.13], [5.08, 0.04, 8.12], [6.32, 2.2, 8.14], [-2.52, 4.41, 8.13], [0.02, 0.03, 8.17], [2.57, 1.47, 10.22], [0.02, 5.87, 10.16], [5.05, 1.48, 10.22], [3.85, 3.66, 10.22], [2.55, 5.88, 10.25], [0.01, 1.5, 10.27], [-1.26, 3.68, 10.18], [-2.49, 5.86, 10.26], [6.28, 0.66, 12.28], [5.14, 3.01, 12.25], [3.92, 5.11, 12.26], [1.2, 0.89, 12.27], [3.82, 0.6, 12.24], [1.31, 3.69, 10.21]], "top_of_the_easiest_route_A": [[0.22, 2.67, 22.4], [1.38, 5.42, 22.4], [-1.58, 5.06, 22.4], [0.01, 4.39, 22.44], [6.22, 1.98, 22.35], [2.78, 4.4, 22.35], [2.4, 0.21, 22.35], [3.6, 3.95, 23.8], [2.38, 1.15, 23.8], [5.42, 1.49, 23.8], [3.8, 2.2, 23.8], [-2.41, 4.61, 23.84], [1.02, 2.18, 23.84], [1.41, 6.37, 23.84], [2.53, 3.04, 25.83], [1.3, 5.21, 25.47], [3.7, 0.68, 25.83], [5.16, 2.87, 25.83], [3.75, 5.14, 25.85], [6.37, 0.77, 25.85], [0.07, 2.86, 25.47], [-1.35, 5.09, 25.47], [1.28, 0.68, 25.85], [0.23, 2.64, 13.6], [1.45, 5.42, 13.59], [-1.6, 5.08, 13.61], [0.03, 4.4, 13.43], [6.19, 2.05, 13.65], [2.75, 4.32, 13.66], [2.37, 0.22, 13.64], [3.6, 3.91, 15.07], [2.37, 1.15, 15.09], [5.37, 1.5, 15.07], [3.77, 2.17, 14.96], [-2.39, 4.6, 15.11], [1.0, 2.2, 15.12], [1.4, 6.35, 15.09], [0.18, 2.67, 16.56], [1.4, 5.4, 16.54], [-1.58, 5.07, 16.56], [0.0, 4.39, 16.52], [6.18, 1.96, 16.54], [2.8, 4.39, 16.55], [2.38, 0.23, 16.56], [3.6, 3.91, 18.0], [2.4, 1.17, 18.0], [5.37, 1.5, 18.0], [3.79, 2.19, 17.98], [-2.4, 4.61, 18.01], [0.99, 2.18, 18.01], [1.41, 6.35, 18.0], [0.2, 2.67, 19.47], [1.39, 5.41, 19.47], [-1.58, 5.07, 19.47], [0.0, 4.38, 19.47], [6.2, 1.96, 19.45], [2.79, 4.4, 19.46], [2.38, 0.22, 19.46], [3.6, 3.91, 20.91], [2.4, 1.17, 20.91], [5.38, 1.5, 20.91], [3.8, 2.19, 20.93], [-2.4, 4.62, 20.92], [1.01, 2.18, 20.92], [1.41, 6.35, 20.92], [3.8, 2.2, 1.98], [2.5, 4.42, 1.97], [1.27, 6.57, 1.95], [-1.21, 2.22, 1.97], [-2.5, 4.38, 1.95], [0.01, 0.01, 2.01], [1.27, 2.21, 1.95], [0.01, 4.39, 1.67], [-1.26, 6.53, 1.97], [5.08, 1.48, 4.02], [3.8, 3.67, 4.01], [2.53, 5.86, 4.03], [0.02, 1.48, 4.04], [-1.23, 3.67, 3.99], [-2.51, 5.85, 4.04], [2.54, 1.47, 4.02], [1.26, 3.67, 3.98], [0.02, 5.83, 3.98], [0.02, 2.95, 6.09], [-1.24, 5.13, 6.08], [1.27, 0.75, 6.1], [2.53, 2.95, 6.07], [1.27, 5.13, 6.08], [3.81, 0.74, 6.07], [5.07, 2.95, 6.06], [3.8, 5.13, 6.08], [6.33, 0.75, 6.09], [1.27, 2.21, 8.15], [0.04, 4.42, 8.14], [2.54, 0.0, 8.15], [3.81, 2.22, 8.1], [2.56, 4.42, 8.16], [5.09, 0.03, 8.15], [6.33, 2.2, 8.13], [-2.53, 4.42, 8.12], [0.01, 0.02, 8.17], [1.28, 3.69, 10.21], [0.06, 5.85, 10.23], [5.05, 1.52, 10.23], [3.84, 3.67, 10.24], [2.53, 5.86, 10.25], [-0.06, 1.53, 10.29], [-1.22, 3.72, 10.1], [-2.51, 5.83, 10.28], [3.24, 1.99, 12.56], [6.13, 0.6, 12.26], [5.36, 3.15, 12.19], [3.87, 5.09, 12.28], [1.08, 0.87, 12.29], [2.54, 1.48, 10.27]]}, "notes_on_the_results": {"doubts": ["For As as an interstitial, or on a site beside an interstitial Cu atom, at the interface: its highest hop along [-101] moves 3 atoms at once, by 6.8 Å in all, in a cell only 7.6 Å wide, so its barrier may depend on that width.", "For As as an interstitial, or on a site beside an interstitial Cu atom, at the interface: its highest hop along [1-21] moves 3 atoms at once, by 6.8 Å in all, in a cell only 7.6 Å wide, so its barrier may depend on that width."]}, "run_times": ["search for forms and paths on the learned potential PET-MAD, 16 runs (107 to 117 atoms): 3 to 4,017 s each on 8 vCPUs (AMD EPYC, Intel Xeon).", "search for forms and paths on the learned potential PET-MAD, 2 runs (115 to 117 atoms): 521 to 1,448 s each on 16 vCPUs (Intel Xeon).", "force constants on the learned potential PET-MAD, from which DFT's optimiser starts, 12 runs (115 to 117 atoms): 33 to 190 s each on 8 vCPUs (AMD EPYC, Intel Xeon).", "r²SCAN relaxations of forms, paths and saddles in the DFT code, 14 runs (115 to 117 atoms): 11 to 107 s each on one H100.", "r²SCAN single point, with a search for lower electronic states, in the DFT code, 18 runs (107 to 117 atoms): 31 to 47 s each on one H100.", "PBEsol stresses of the perfect crystal, for its lattice, in the DFT code (1 atoms): 4 s on 16 vCPUs (AMD EPYC).", "PBEsol single point, with a search for lower electronic states, in the DFT code, 10 runs (107 to 117 atoms): 20 to 26 s each on one H100.", "RPBE stresses of the perfect crystal, for its lattice, in the DFT code (1 atoms): 5 s on 16 vCPUs (AMD EPYC).", "RPBE single point, with a search for lower electronic states, in the DFT code, 10 runs (107 to 117 atoms): 21 to 31 s each on one H100.", "r²SCAN single point, with a search for lower electronic states, in the DFT code (116 atoms): 39 s on one H200.", "PBEsol single point, with a search for lower electronic states, in the DFT code (116 atoms): 24 s on one H200.", "RPBE single point, with a search for lower electronic states, in the DFT code (116 atoms): 19 s on one H200.", "r²SCAN relaxations of forms, paths and saddles in the DFT code, 4 runs (107 to 108 atoms): 261 to 684 s each on 8 vCPUs (AMD EPYC 9755)."]}